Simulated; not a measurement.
{"formula": "ScMg2Au2", "space_group": "Pmmn", "property": "plasma frequency and Fermi velocity", "method": {"name": "r²SCAN", "program": "The DFT code and BoltzTraP2 26.3.1", "known_error": "In our tests on 28 metals, its plasma frequencies missed the measured ones by 13% in the median and were mostly too high, most of all in the magnets Fe and FeSn, at 1.7 and 2.6 times the measured."}, "notes": ["BoltzTraP2 interpolated the bands from 1200 irreducible k-points. The sums over the Fermi surface are at 300 K, without spin–orbit coupling. The plasma frequency is Drude's, unscreened. All electrons are taken to have one mean free path λ, which isn't calculated. Correlations that make electrons heavier are left out."], "structure": {"origin_choice": 2, "cell": {"a": 4.584, "b": 4.615, "c": 9.845}, "sites": [["Sc", "2a", 0.25, 0.25, 0.173], ["Mg", "2a", 0.25, 0.25, 0.5079], ["Mg", "2a", 0.25, 0.25, 0.8266], ["Au", "2b", 0.25, 0.75, 0.0097], ["Au", "2b", 0.25, 0.75, 0.6643]], "relaxed_in": "r²SCAN", "starting_structure": "a calculated one from the Alexandria database"}, "values": {"plasma_frequency_eV": 4.06, "rms_fermi_velocity_1e5_m_per_s": 4.1, "resistivity_times_mean_free_path_1e-16_ohm_m2": 13.7, "lowest_plasma_frequency_eV": 3.21, "highest_plasma_frequency_eV": 4.61, "resistivity_times_mean_free_path_along_best_axis_1e-16_ohm_m2": 11.3, "resistivity_times_mean_free_path_along_worst_axis_1e-16_ohm_m2": 19.1}, "ground_state": {"method": "r²SCAN", "program": "dft", "energy_above_hull_meV_per_atom": 84, "magnetic_order": "none"}, "notes_on_the_results": {"notes": ["The plasma frequency is 4.61 eV along b, 4.22 along a and 3.21 along c, with a root mean square of 4.06. On their own k-mesh, these sums have 0.78 states per eV and atom at the Fermi level.", "The resistivity times λ is 11.3 × 10⁻¹⁶ Ω m² along b, 12.8 along a and 19.1 along c, with a harmonic mean of 13.7."]}, "run_times": {"this_property": ["r²SCAN single point with band energies, 7 runs (10 atoms, 216 k-points): from 9 s (bands at 75 k-points) to 28 s (bands at 1,200 k-points) on 16 vCPUs, summing to 1.9 min.", "BoltzTraP2, band interpolation and Boltzmann transport, 4 runs (10 atoms, 7 bands): from 5 s (75 irreducible k-points) to 10 s (1,200 irreducible k-points) on 4 vCPUs (Intel Xeon), summing to 25 s.", "Together these used 32 vCPU-minutes."]}}